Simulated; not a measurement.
{"formula": "AgSeF5", "space_group": "Cc", "property": "lattice thermal conductivity", "of": {"temperature_K": 300}, "method": {"name": "harmonic phonons by finite displacements in r²SCAN", "program": "Our DFT code for the forces and phonopy 4.13 for the interpolation, with our own scripts for the force constants and sums", "known_error": "In our tests of r²SCAN, 11 of 136 crystals with a measured structure had an imaginary mode, and in 7 crystals whose lowest mode was at 20i to 73i cm⁻¹, VASP's lay within 9 cm⁻¹ of it."}, "notes": ["Wavevectors q are in the reciprocal axes of the conventional cell.", "The remaining notes are on the crystal's structure and ground state.", "r²SCAN puts Cu's and Ag's filled d levels too high, so such a compound's gap is typically 1 to 2 eV too narrow, and can close."], "caution": "Some of these results are doubtful; see the notes after them.", "values": {"conductivity_W_per_m_K": null}, "structure": {"cell": {"a": 7.794, "b": 6.174, "c": 8.667, "beta": 104.75}, "sites": [["Ag", "4a", 0, 0.0406, 0], ["Se", "4a", 0.0019, 0.4643, 0.7516], ["F", "4a", 0.1029, 0.4163, 0.5998], ["F", "4a", 0.0905, 0.2582, 0.2556], ["F", "4a", 0.2174, 0.3666, 0.8802], ["F", "4a", 0.3134, -0.05, 0.082], ["F", "4a", 0.4385, 0.3338, 0.222]], "relaxed_in": "r²SCAN", "starting_structure": "a calculated one from the Alexandria database"}, "ground_state": {"method": "r²SCAN", "program": "our DFT code", "energy_above_hull_meV_per_atom": 9, "magnetic_order": "none"}, "notes_on_the_results": {"notes": ["No conductivity was calculated, since the Boltzmann equation needs every phonon to be real.", "There are imaginary modes at 3 of the 7 wavevectors that were calculated. The lowest calculated mode is 14i cm⁻¹ at q = (0, 2/3, 0). It has 65% of its kinetic energy on Ag and 31% on F. Ag moves furthest. So the crystal would probably distort at 0 K, unless zero-point motion prevents it. Heat can make such a structure stable, which harmonic phonons can't show.", "The remaining notes are on the crystal's structure and ground state.", "The crystal's relaxation moved far from the starting structure.", "The crystal lies 9 meV per atom above another structure of this formula, one built by analogy with a form of TlTeF₅, in space group Pnma."]}, "run_times": {"this_property": ["Our DFT code, r²SCAN single point, 44 runs (14 atoms): from 20 s to 33 s (both of those: 64 k-points) on 4 vCPUs, summing to 18 min.", "Our DFT code, r²SCAN single point, 191 runs: from 7 s (28 atoms, 32 k-points) to 22 s (42 atoms, 20 k-points) on 16 vCPUs (AMD EPYC), summing to 44 min.", "Our DFT code, r²SCAN DFPT permittivity and Born charges with their ground state (14 atoms, 48 k-points, further k-points of its own for the field's response): 13 s on 16 vCPUs (AMD EPYC).", "phonopy, phonon spectrum and thermal properties from given force constants (14 atoms): 4 s on 4 vCPUs (AMD EPYC).", "phonopy, phonon density of states from given force constants (14 atoms): 2 s on 4 vCPUs (AMD EPYC).", "Together these used 13 vCPU-hours."]}}